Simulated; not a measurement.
{"formula": "CaWO4", "space_group": "I4_1/a", "property": "vacancy", "of": {"defect": "Ca vacancy", "charge": 0}, "method": {"name": "r²SCAN supercell, relaxed in a fixed cell", "program": "dft", "known_error": "In 25 pure metals the vacancy's energy was 0.3 eV from the measured one on average and up to 1.1 eV off, and five vacancies other than O's in compounds with a gap were 0.2 to 1.1 eV too low; no alloy or metallic compound was checked, and of magnetic compounds only two oxides, whose O vacancies were 0.3 and 0.9 eV too high."}, "notes": ["It is in a supercell of 60 atoms that repeats every 10.0 Å.", "In the compound the chemical potential of Ca is at most its element's, and wherever it is lower, the vacancy costs less by as much.", "Only the neutral defect was calculated, though in a crystal with a gap a charged one may cost less.", "The values leave out spin–orbit coupling.", "The remaining notes are on the crystal's structure and ground state.", "In a wide-gap oxide of Ti, V, Nb, Ta, Mo or W, the gap in r²SCAN is typically 0 to 15% below the measured edge of absorption, by our tests."], "caution": "Some of these results are doubtful; see the notes after them.", "structure": {"origin_choice": 2, "cell": {"a": 5.243, "c": 11.341}, "sites": [["Ca", "4a", 0, 0.25, 0.125], ["W", "4b", 0, 0.25, 0.625], ["O", "16f", 0.1535, 0.0087, 0.711]], "relaxed_in": "r²SCAN", "starting_structure": "a calculated one from the Materials Project"}, "values": {"formation_energy_with_its_atom_put_in_its_element_eV": 11.7, "element_as": "fcc Ca (space group Fm-3m)", "change_of_net_moment_muB": 0.0}, "ground_state": {"method": "r²SCAN", "program": "dft", "energy_above_hull_meV_per_atom": 0, "magnetic_order": "none"}, "notes_on_the_results": {"notes": ["With no atom moved, it would take 12.62 eV in a run without spin, and perhaps far less with spin.", "Relaxing moves the nearest atoms: 8 O by between 0.14 Å inwards and 0.18 Å outwards. That counts only the distance from the site, and the whole move is up to 1.08 Å. The distances that shorten by 0.4 Å or more, to under 3.6 Å, are 1 O–W from 2.89 to 2.20 Å, 1 O–O from 2.77 to 1.46 Å, 1 O–W from 4.10 to 3.00 Å, 1 Ca–O from 3.81 to 3.32 Å, 1 O–O from 4.12 to 3.09 Å and 1 O–O from 3.75 to 3.30 Å.", "The crystal's gap in r²SCAN is 4.60 eV, and the vacancy leaves 2.0 empty states in it, about 3.0 eV above the valence band, and 6.0 empty states in it, about 4.0 eV above the valence band.", "One Ca lies 6.5 Å away, about as far as the supercell reaches, yet its bond to one O, which is 4.4 Å from the defect, goes from 2.44 to 2.57 Å. So the distortion may be that of the defect and its copies together, and a lone one's may differ. A learned potential (PET-OMat) gave DFT its first guess, and found no other low minimum by pushing the atoms around this vacancy. Four further starting structures for DFT had a new bond between two of the vacancy's anions. One of those gave the lowest form. Also relaxed: the same site from its first guess, 0.31 eV higher (its largest move is O's 0.20 Å); the same site from a starting structure with bonded anions, 0.39 eV higher (its largest move is O's 1.06 Å and its shortest new contact is O–O at 1.45 Å).", "The remaining notes are on the crystal's structure and ground state.", "The crystal's relaxation began in space group C2/c with 12 atoms in the primitive cell, and ended within 0.03 Å of the higher symmetry of space group I4_1/a.", "An estimate puts this formula's other structure higher. It rests on a stored DFT result in the DFT code's r²SCAN+rVV10, shifted by a fit to the scale of the DFT code's r²SCAN. Only the shift depends on a structure that a learned potential relaxed."]}, "run_times": {"this_property": ["The learned potential PET-OMat, relaxations of a supercell with a vacancy (59 atoms, 1 defect position): 78 s on 16 vCPUs (AMD EPYC).", "r²SCAN relaxation in a fixed cell, 7 runs (2×2×2 k-mesh): from 21 s (59 atoms, 7 steps) to 3.2 min (59 atoms, 11 steps) on 16 vCPUs, summing to 8.2 min.", "r²SCAN single point, 11 runs (59 atoms): from 19 s to 56 s (both of those: 2×2×2 k-mesh, spin-polarised) on 16 vCPUs, summing to 6.3 min.", "r²SCAN single point, 3 runs: from 4 s (12 atoms, 40 k-points) to 17 s (59 atoms, 2×2×2 k-mesh) on 4 vCPUs (AMD EPYC), summing to 32 s.", "Together these used 4.2 vCPU-hours.", "Its runs, timed or not, include those on the perfect crystal, but not any shared ones behind its element's energy."]}}